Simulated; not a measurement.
{"formula": "Ag3VSe4", "space_group": "P-43m", "property": "dielectric response", "method": {"name": "r²SCAN perturbation theory for the field, and r²SCAN+rVV10 finite displacements for the vibrations, at 0 K", "program": "dft", "known_error": "In our tests against measurements, in r²SCAN, electronic permittivities over 5, in transition metals' compounds, were typically 16% too high (12 crystals), and static ones under 20 in those compounds were 13% off (10, mostly measured at room temperature)."}, "notes": ["In our tests on crystals that have gaps under 1.5 eV and no Pb or Bi, the electronic permittivity was up to 40% off.", "The indices and the reflectance, at normal incidence, hold well below the gap and above the vibrations, and the polarisability is by Clausius and Mossotti's relation.", "Tensors have x along a and y in the plane of a and b, and a Born tensor is that of the atom at its site's listed position, with a row for each direction of the field.", "The listed frequencies are harmonic, at Γ and transverse, with each degenerate set given once. Stability away from Γ wasn't calculated.", "The static permittivity is for a cell that keeps its shape, so it leaves out any part from a piezoelectric strain.", "The remaining notes are on the crystal's structure and ground state.", "r²SCAN+rVV10 puts Cu's and Ag's filled d levels too high, so such a compound's gap is typically 0.6 to 1.1 eV too narrow, and can close."], "caution": "Some of these results are doubtful; see the notes after them.", "structure": {"cell": {"a": 6.086}, "sites": [["Ag", "3c", 0, 0.5, 0.5], ["V", "1b", 0.5, 0.5, 0.5], ["Se", "4e", 0.2734, 0.2734, 0.2734]], "relaxed_in": "r²SCAN+rVV10", "starting_structure": "a calculated one, made by putting other elements into a structure from the Materials Project or the Crystallography Open Database and relaxing it with the learned potential PET-OMat"}, "values": {"static_permittivity": 6.83, "electronic_permittivity": 6.24, "ionic_permittivity": 0.59, "refractive_index": 2.5, "principal_refractive_indices": [2.497, 2.497, 2.497], "birefringence": 0.0, "reflectance_below_the_gap": 0.183, "electronic_polarisability_Å3_per_formula_unit": 34.2, "static_permittivity_tensor": [[6.83, 0, 0], [0, 6.83, 0], [0, 0, 6.83]], "electronic_permittivity_tensor": [[6.24, 0, 0], [0, 6.24, 0], [0, 0, 6.24]], "born_charges_e": [{"site": "Ag", "mean": 0.32, "tensor": [[0.26, 0, 0], [0, 0.35, 0], [0, 0, 0.35]]}, {"site": "V", "mean": 1.36}, {"site": "Se", "mean": -0.58, "tensor": [[-0.58, -0.64, -0.64], [-0.64, -0.58, -0.64], [-0.64, -0.64, -0.58]]}], "infrared_active_frequencies_cm-1": [95, 124, 198, 306], "permittivity_that_each_adds": [0.3, 0.1, 0.02, 0.17], "other_optical_frequencies_cm-1": [29, 178, 186, 208], "highest_polar_longitudinal_frequency_cm-1": 310}, "ground_state": {"method": "r²SCAN+rVV10", "program": "dft", "energy_above_hull_meV_per_atom": 66, "magnetic_order": "none"}, "notes_on_the_results": {"notes": ["The least direct gap is only 0.99 eV in r²SCAN+rVV10, whose gaps are usually too narrow, so the electronic permittivity and the figures that grow with it may be too large. In our tests r²SCAN's ε∞ was 7% above measurement in GaAs, but 29% in Cu₂O, whose band edge has d states.", "Of the 0.59 that the ions add to the mean permittivity, 0.30 comes from the vibration at 95 cm⁻¹ (kinetic energy 66% Ag and 33% Se), 0.17 from that at 306 cm⁻¹ (76% V and 22% Se) and 0.10 from that at 124 cm⁻¹ (56% Ag, 29% Se and 15% V). The polar vibrations' mean frequency, weighted by what each adds and taken over inverse squares, is 119 cm⁻¹.", "The lowest optical vibration's kinetic energy is 72% Ag and 28% Se, and the highest one's 76% V and 22% Se.", "The remaining notes are on the crystal's structure and ground state.", "The crystal's relaxation began in space group Cmm2 with 8 atoms in the primitive cell, and ended within 0.03 Å of the higher symmetry of space group P-43m."]}, "run_times": {"this_property": ["r²SCAN+rVV10 finite-difference Γ-point phonons with their ground state (8 atoms, 96 k-points): 62 s on 16 vCPUs (AMD EPYC).", "r²SCAN DFPT permittivity and Born charges with their ground state (8 atoms, 96 k-points, further k-points of its own for the field's response): 31 s on 16 vCPUs (AMD EPYC).", "Together these used 25 vCPU-minutes."]}}